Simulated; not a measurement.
{"formula": "Mn2VGa", "space_group": "Fm-3m", "property": "relaxed structure and ground state", "method": {"name": "vdW-DF-cx", "program": "VASP 6.6.1", "in_general": "The crystal is relaxed with density functional theory in VASP, a plane-wave PAW code, using vdW-DF-cx, a nonlocal van der Waals functional, with spin. DFT starts from a learned potential's guess (PET-MAD or PET-OMat) where that lies near the starting structure, and from the starting structure too where the guess goes far. A few collinear magnetic orders are tried wherever a moment survives, and the relaxation keeps the starting symmetry unless such an order lowers it. All this is at 0 K, for perfectly ordered crystals, without zero-point energy, spin–orbit coupling or a Hubbard U. VASP gives the energies, forces and stresses, and our own optimiser moves the atoms and the cell, with the stress corrected for the finite cutoff.", "caveats": ["This functional's exchange is a GGA's, which makes a magnetic insulator's gap far too narrow, or closes it. In our test rev-vdW-DF2 gave NiCl₂ 1.0 eV, where HSE06 gave 4.2."]}, "notes": ["This functional's exchange is a GGA's, which makes a magnetic insulator's gap far too narrow, or closes it. In our test rev-vdW-DF2 gave NiCl₂ 1.0 eV, where HSE06 gave 4.2."], "structure": {"cell": {"a": 5.746}, "sites": [["Mn", "8c", 0.25, 0.25, 0.25], ["V", "4a", 0, 0, 0], ["Ga", "4b", 0.5, 0.5, 0.5]], "relaxed_in": "vdW-DF-cx", "starting_structure": "a calculated one from the Materials Project", "before_relaxation": {"space_group": "Fm-3m", "cell": {"a": 6.058}, "sites": [["Mn", "8c", 0.25, 0.25, 0.25], ["V", "4a", 0, 0, 0], ["Ga", "4b", 0.5, 0.5, 0.5]]}}, "values": {"volume_Å3_per_atom": 11.86, "density_g_per_cm3": 8.07, "formation_energy_eV_per_atom": -0.26, "band_gap_eV": 0.0, "magnetic_order": "ferrimagnetic", "net_spin_moment_μB_per_formula_unit": 1.95, "largest_atomic_spin_moment_μB": 1.31}, "notes_on_the_results": {"notes": ["Relaxed Mn₂VGa: space group Fm-3m, 4 atoms in the primitive cell, 11.86 Å³ per atom, 8.07 g/cm³", "Neighbours: Mn has 4 Ga at 2.49 Å, 4 V at 2.49 Å and 6 Mn at 2.87 Å. V has 8 Mn at 2.49 Å and 6 Ga at 2.87 Å. Ga has 8 Mn at 2.49 Å and 6 V at 2.87 Å.", "Formation energy: −0.260 eV per atom, from antiferromagnetic fcc Mn (space group Fm-3m, not its usual form), bcc V (space group Im-3m) and α-Ga (space group Cmce).", "Magnetism: ferrimagnetic, with a net moment of 1.95 μB per formula unit (μ₀M = 0.479 T). Spins are opposed in all of the Mn–V pairs at 2.49 Å and in none of the Mn–Mn pairs at 2.87 Å. The moments within atomic spheres, whose radii are about 0.4 of each atom's shortest bond and so grow with it, are Mn 1.31, V −0.66 μB.", "This is the lowest state found from 14 collinear starts. On the structure relaxed from parallel spins, rougher runs with fewer k-points give the states these energies in meV per Mn or V atom, by the share of pairs that are opposed: this order (all of Mn–V at 2.49 Å and none of Mn–Mn at 2.87 Å), 0; 3/4 of Mn–V at 2.49 Å and half of Mn–Mn at 2.87 Å (0.2 μB on V), +40; 2/3 of Mn–Mn at 2.87 Å (1.0 μB on Mn and no moment on V), +46. Some spins of a parallel start turned over by themselves, so there is no relaxed parallel state to compare with. The list leaves out further states, from +62 up.", "Band gap (vdW-DF-cx): none, so it is a metal. The density of states at the Fermi level, averaged over about 0.1 eV, is 0.81 per eV per atom. Its spin polarisation is 91%, in favour of the minority spin."]}, "run_times": {"this_calculation": ["VASP, vdW-DF-cx single point, 16 runs: from 20 s (4 atoms, 8×8×8 k-mesh, light settings) to 3.3 min (8 atoms, 490 k-points, spin-polarised) on 16 vCPUs, summing to 21 min.", "The learned potential PET-OMat, finite-difference Hessian to precondition DFT's relaxation, 3 runs: from 10 s (4 atoms) to 12 s (8 atoms) on 4 vCPUs (Intel Xeon), summing to 34 s.", "VASP, vdW-DF-cx relaxation, 3 runs (spin-polarised): from 3.0 min (4 atoms, 7×7×7 k-mesh, 4 steps) to 6.1 min (8 atoms, 216 k-points, 4 steps) on 16 vCPUs, summing to 12 min.", "VASP, vdW-DF-cx single point with band energies (4 atoms, 13×13×13 k-mesh, bands at 96 k-points, spin-polarised): 99 s on 16 vCPUs (AMD EPYC).", "Together these used 9.4 vCPU-hours."]}}